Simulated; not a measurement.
{"formula": "PtGeSe3", "space_group": "C2/m", "property": "Seebeck coefficient against doping and temperature", "of": {"carriers": "holes"}, "method": {"name": "Boltzmann equation at a constant relaxation time, on r²SCAN's bands with spin–orbit coupling and without rVV10", "program": "The DFT code and BoltzTraP2 26.3.1", "known_error": "In our tests on 18 doped crystals with gaps under 1 eV in r²SCAN, it missed 76 measured coefficients by 24 μV/K in the median, and nine in ten by under 100. Our checks add no k-points between the lines that a note describes, so a value can occasionally be off by several times what they show, above all where many bands cross near an edge, as in a supercell."}, "notes": ["Each mass is that of one parabolic band with as many holes and the same conductivity or Seebeck coefficient. Those are of the holes alone, and count the undoped crystal's own among them.", "The values without an axis are for grains of all orientations side by side. In so low a symmetry the axes are the conductivity's principal ones, which are found anew at each doping and temperature.", "While one sign of carrier conducts, the coefficient depends on how the relaxation time changes with energy, and not on its length. The second set of values has scattering in proportion to the density of states, which in doped crystals missed measurements by more, nearly always falling short, and sometimes had the wrong sign.", "The highest power factor is sought among the dopings of 10¹⁷ to 10²¹ per cm³ that give the coefficient the carriers' own sign, and leave the Fermi level within 0.5 eV of the gap.", "Doping only moves the Fermi level in the static crystal's bands, which is crude at 10²¹ per cm³. Phonon drag and polarons are left out, and whether the crystal can be so doped or so heated isn't calculated."], "caution": "Some of these results are doubtful; see the notes after them.", "structure": {"cell": {"a": 14.92, "b": 3.645, "c": 9.532, "beta": 107.72}, "sites": [["Pt", "4i", 0.1195, 0, 0.4749], ["Ge", "4i", 0.4169, 0, 0.1936], ["Se", "4i", 0.1289, 0, 0.9721], ["Se", "4i", 0.3189, 0, 0.3513], ["Se", "4i", 0.4155, 0, 0.7042]], "relaxed_in": "r²SCAN+rVV10", "starting_structure": "a calculated one from the Open Quantum Materials Database"}, "values": {"net_doping_per_cm3": [1e+18, 1e+19, 1e+20, 1e+21], "seebeck_coefficient_microvolt_per_K": {"300 K": [490, 294, 116, 25], "600 K": [573, 377, 187, 52], "900 K": [288, 424, 237, 82]}, "seebeck_coefficient_with_scattering_by_density_of_states_microvolt_per_K": {"300 K": [451, 255, 82, -28], "600 K": [522, 327, 136, -21], "900 K": [-86, 353, 177, 2]}, "seebeck_coefficient_by_axis_microvolt_per_K": {"best conducting": {"300 K": [483, 286, 111, 29], "600 K": [565, 368, 180, 50], "900 K": [349, 416, 229, 73]}, "second": {"300 K": [506, 309, 126, 3], "600 K": [584, 387, 193, 26], "900 K": [316, 425, 233, 56]}, "third": {"300 K": [487, 291, 116, 41], "600 K": [576, 381, 194, 82], "900 K": [158, 439, 259, 123]}}, "conductivity_over_relaxation_time_1e18_per_ohm_m_s": {"300 K": [0.031, 0.31, 3.0, 18], "600 K": [0.028, 0.28, 2.7, 16], "900 K": [0.035, 0.23, 2.2, 14]}, "conductivity_over_relaxation_time_by_axis_1e18_per_ohm_m_s": {"best conducting": {"300 K": [0.047, 0.46, 4.3, 25], "600 K": [0.04, 0.4, 3.7, 22], "900 K": [0.046, 0.32, 3.0, 18]}, "second": {"300 K": [0.025, 0.26, 2.7, 15], "600 K": [0.026, 0.26, 2.5, 13], "900 K": [0.032, 0.22, 2.1, 11]}, "third": {"300 K": [0.02, 0.2, 1.9, 13], "600 K": [0.018, 0.18, 1.7, 12], "900 K": [0.028, 0.16, 1.5, 11]}}, "undoped_seebeck_coefficient_microvolt_per_K": {"600 K": -312, "900 K": -239}, "undoped_seebeck_coefficient_with_scattering_by_density_of_states_microvolt_per_K": {"600 K": -611, "900 K": -418}, "undoped_seebeck_coefficient_by_axis_microvolt_per_K": {"best conducting": {"600 K": -225, "900 K": -146}, "second": {"600 K": -499, "900 K": -351}, "third": {"600 K": -190, "900 K": -230}}, "undoped_conductivity_over_relaxation_time_1e18_per_ohm_m_s": {"600 K": 0.0014, "900 K": 0.034}, "undoped_conductivity_over_relaxation_time_by_axis_1e18_per_ohm_m_s": {"best conducting": {"600 K": 0.0017, "900 K": 0.039}, "second": {"600 K": 0.0015, "900 K": 0.035}, "third": {"600 K": 0.001, "900 K": 0.029}}, "undoped_carriers_of_each_sign_per_cm3": {"600 K": 1.5e+16, "900 K": 4.2e+17}, "fermi_level_below_the_valence_band_top_eV": {"300 K": [-0.08, -0.02, 0.07, 0.3], "600 K": [-0.22, -0.1, 0.04, 0.28], "900 K": [-0.38, -0.21, -0.02, 0.24]}, "conductivity_mass_in_electron_masses": {"300 K": [0.92, 0.92, 0.95, 1.6], "600 K": [1.0, 1.0, 1.1, 1.8], "900 K": [1.2, 1.2, 1.3, 2.1]}, "seebeck_mass_in_electron_masses": {"300 K": [0.97, 0.97, 0.93, 0.82], "600 K": [0.94, 0.93, 0.92, 0.87], "900 K": [0.95, 0.95, 0.95, 0.96]}, "highest_power_factor_over_relaxation_time_1e10_W_per_m_K2_s": {"300 K": 4.2, "600 K": 9.6, "900 K": 14}, "doping_at_that_power_factor_per_cm3": {"300 K": 7e+19, "600 K": 1e+20, "900 K": 2e+20}, "seebeck_coefficient_at_that_power_factor_microvolt_per_K": {"300 K": 145, "600 K": 158, "900 K": 170}, "gap_of_these_bands_eV": 0.81}, "ground_state": {"method": "r²SCAN+rVV10", "program": "dft", "energy_above_hull_meV_per_atom": 80, "magnetic_order": "none"}, "notes_on_the_results": {"notes": ["The undoped crystal's own electrons and holes change the coefficient by 10 μV/K or more up to 10¹⁸ per cm³ at 900 K, and the second set's often at heavier doping and lower temperature too. Those values hang on the gap, and on giving electrons and holes the same relaxation time. r²SCAN usually makes a gap too narrow. HSE06 gives these bands a gap of 1.34 eV.", "The bands have a gap of 0.81 eV, against a gap of 0.87 eV without spin–orbit coupling.", "Within 0.3 eV of their top, the valence bands have maxima at the zone-boundary point k = (0, 0, 0.5) (one valley). Here k is in the reciprocal axes of the conventional cell. Valleys with a barrier of under 15 meV between them count as one. Where two bands cross, the interpolation can make the crossing look like a valley.", "The sums count the calculated bands' states within 1.2 eV of the band edges, with BoltzTraP2's limit on the Fermi function's argument (fd._FD_XMAX) set to 60. For the second set, our script finds the mean squared velocity at each energy in bins of 0.005 meV, on up to eight randomly shifted k-meshes.", "BoltzTraP2 interpolated the bands from 984 k-points that symmetry leaves distinct, and misses further points near the edges by about 1 meV. The crystal's lattice planes lie up to 9.1 Å apart, so each k-point near a band edge was put on a line of 16 across the zone, at right angles to those planes. As a check, the sums were repeated with lines of half as many, and with a Fourier series that is smoother from one line to the next, each time with other random shifts. That changes the given tables of Seebeck coefficients and conductivities by 2% or less, with a coefficient's size taken as at least 86 μV/K and at most 500.", "The undoped values hang on the gap, and the coefficient above all on the assumption that electrons and holes have the same relaxation time. At 600 K they hold only for a perfect crystal, since a real one's defects can outnumber so few carriers. At 300 K so few carriers cross the gap that they aren't given.", "The remaining notes are on the crystal's structure and ground state.", "The crystal's relaxation moved far from the starting structure.", "At its size, the gap in r²SCAN+rVV10 is typically 20 to 40% too narrow, by our tests, and can be under half the real one."]}, "run_times": {"this_property": ["r²SCAN single point, 2 runs (10 atoms): 9 s (60 k-points) and 20 s (180 k-points) on 4 vCPUs (AMD EPYC).", "r²SCAN single point with band energies (10 atoms, 120 k-points, bands at 138 k-points): 13 s on 16 vCPUs (AMD EPYC).", "r²SCAN single point with band energies (10 atoms, 120 k-points, bands at 5 k-points): 15 s on 4 vCPUs (AMD EPYC).", "r²SCAN+SOC single point with band energies, 3 runs (10 atoms, 96 k-points): from 48 s (bands at 56 k-points) to 84 s (bands at 95 k-points) on 16 vCPUs (Intel Xeon), summing to 3.1 min.", "r²SCAN+SOC single point with band energies, 4 runs (10 atoms, 96 k-points): from 2.0 min (bands at 207 k-points) to 3.9 min (bands at 208 k-points) on 16 vCPUs (Intel Xeon), summing to 10 min.", "BoltzTraP2, band interpolation and Boltzmann transport, 3 runs (10 atoms, 8 bands): from 9 s (503 irreducible k-points) to 13 s (984 irreducible k-points) on 4 vCPUs (Intel Xeon), summing to 33 s.", "BoltzTraP2, band interpolation and search for valleys (10 atoms, 8 bands, 159 irreducible k-points): 3 s on 4 vCPUs (AMD EPYC).", "Together these used 3.7 vCPU-hours."]}}